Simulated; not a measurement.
{"title": "H₂O(g) → OH* + H*, at two bonded surface atoms (bare Al and bare N) on AlN(10-10)", "sort": "dissociative adsorption", "process": "epitaxy on AlN from the vapour, or its doping, pretreatment or contamination", "equation": "H₂O(g) → OH* + H*", "surface": "AlN(10-10): the unreconstructed m-plane. It is clean. The site is two bonded surface atoms (Al and N), which are bare. In the equation, * marks a group on the surface.", "molecules": ["water"], "series": [{"series": "dissociative adsorption, as the crystal changes (reaction: H₂O(g) → OH* + H*; face: (10-10); cover of the other sites: none; site: two bonded surface atoms)", "what_changes": "the crystal", "here": "AlN, at two bonded surface atoms (bare Al and bare N)"}, {"series": "dissociative adsorption, as the reaction changes (crystal: AlN; face: (10-10); cover of the other sites: none; at two bonded surface atoms (bare Al and bare N))", "what_changes": "the reaction", "here": "H₂O(g) → OH* + H*"}, {"series": "dissociative adsorption, as the face changes (reaction: H₂O(g) → OH* + H*; crystal: AlN; cover of the other sites: none)", "what_changes": "the face", "here": "(10-10), at two bonded surface atoms (bare Al and bare N)"}, {"series": "dissociative adsorption, as the site changes (reaction: H₂O(g) → OH* + H*; crystal: AlN; face: (10-10); cover of the other sites: none)", "what_changes": "the site", "here": "at two bonded surface atoms (bare Al and bare N)"}], "method": {"slab": "The slab has 6 atomic layers, and was built at the bulk's r²SCAN+rVV10 lattice constants. Its lowest two layers are held, as is the underside's ending of H. The top's reconstruction and cover were chosen, and weren't tested against others. For this record DFT relaxed all but the 48 held atoms of the slab's 112 (Al₄₈N₄₈H₁₆), in a periodic cell of 12.42 by 9.95 Å at 90° (1.23 nm²) that is 25 Å high.", "dft": "Plane-wave PAW DFT in our DFT code, with a cutoff of 540 eV (around which the plane waves fade out), a 2×2 mesh of k-points shifted from Γ by 0.5 and 0.5 of a step, Gaussian smearing of 0.02 eV and a dipole correction. Each gas is one molecule in a box, at the same cutoff. Structures were converged on r²SCAN+rVV10's own forces, to 0.03 eV/Å unless a doubt says otherwise, by our optimiser, in which a learned potential only chooses the next point. Each energy is then a single point with a search for lower electronic states, magnetic ones included. The values in HSE06-D3(BJ), rev-vdW-DF2, RPBE and ωB97M-V are such single points on r²SCAN+rVV10's structures, and not those methods' own minima or saddles. RPBE has no dispersion term, so can put a state that dispersion binds, as it does a large adsorbed molecule, far too high.", "search": "Paths were searched with the potential PET-MAD (PET-MAD-S 1.6, learned from r²SCAN without spin), with D3(BJ) added. From 2 choices of reacting atoms it relaxed 240 poses with the bonds half made, tried to climb from 21 of them to saddles, and drove the bonds from 30 other starts, and found 13 paths, repeats included. The choices were of these sorts: OH goes to the Al atom and H to the N atom; OH goes to the N atom and H to the Al atom. One of the lowest paths was then tried in DFT. A path, or another reaction altogether, may exist.", "zero_point_terms": "They are harmonic, from the vibrations of 9 atoms at and around the reacting bonds, with all the others held. Each is for r²SCAN+rVV10's own states, and needn't suit a method whose value is between others.", "warnings": "The optimiser's points go through the program's interface for dynamics, which can warn of a trajectory's energy whenever the search jumps to an unrelated structure. A real change of electronic state at a given structure shows against its single point, and is then listed as a doubt."}, "known_errors": ["This sort of step missed our check against measurements. Against 3 measured activation energies of hydrides' and HCl's sticking on Si(001) and Ge(001), with zero-point terms added and the lowest of our mechanisms for each, r²SCAN+rVV10 was off by 0.33 eV on average (98% of their mean size), and too low in each. On the same structures the error was 0.26 eV (77%) in HSE06-D3(BJ), 0.21 eV (62%) in rev-vdW-DF2, 0.19 eV (57%) in RPBE. An apparent activation energy of sticking is only a rough measure of the saddle's energy from the gas.", "In 94 random steps of this kind, a second search with two to four times the tries found a path more than 0.1 eV lower, or one with no barrier, in 6, where barriers averaged 1.0 eV. Six slower ones hadn't ended, and neither search can find a mechanism that wasn't among its routes.", "On our structures, mostly of non-metals, VASP's single points repeated 133 of r²SCAN+rVV10's barriers to 0.008 eV on average (1% of their mean size), and 159 reaction energies to 0.012 eV (1%). A finer k-mesh moved such values by under 0.01 eV on average (under 1%), and by 0.17 eV at most.", "Energies are electronic ones, extrapolated to no smearing, with no zero-point, thermal or entropy terms and no spin–orbit coupling. They hold for this slab and coverage, and the slab's size wasn't varied for this case."], "doubts": ["Some of these results are doubtful; see the notes after them."], "reacting_bonds": {"where_the_product's_search_began": "OH goes to the Al atom and H to the N atom", "bonds_to_form": ["O113–Al2", "H114–N6"], "bonds_to_break": ["O113–H114"]}, "outcome": "No path for this step was found, so the barrier is unknown. One search ended thus: “It reacted in another way first.” The product is the lowest that a separate search with the potential found, relaxed by DFT.", "values": [{"quantity": "barrier", "definition": "No path was found.", "eV": null}, {"quantity": "reaction energy", "definition": "The energy of the surface after the step less that of the reactants apart. It's negative where the step releases energy.", "eV": {"r²SCAN+rVV10": -3.19, "HSE06-D3(BJ)": -3.14, "rev-vdW-DF2": -2.95, "RPBE": -2.59, "ωB97M-V": -3.16}, "agreement": "The slab's 4 methods with dispersion agree on the sign, and span 0.24 eV, or 8% of r²SCAN+rVV10's value. RPBE, without dispersion, has the same sign as r²SCAN+rVV10.", "zero_point_term_to_add_eV": {"r²SCAN+rVV10": 0.1}}], "states": {"about": "All of these are r²SCAN+rVV10's, unless a key names another method. An atom's number is its place in the cell, and a bonded neighbour is any atom within about 1.3 times the sum of the covalent radii, which at a saddle can be a mere contact. Energies count from the surface before the step, with any arriving gas far away. Stiff vibrations are the harmonic ones above 1300 cm⁻¹, of the atoms around the reacting bonds alone. A slab's gap and edges are those of the whole thin slab at its k-points, surface states and underside included, so they aren't the material's own. Those points omit Γ, so they can overstate even the slab's gap, and serve only to compare states. Where a molecule has no bound empty level, its LUMO is a state of its box. The dipole is the whole cell's, and is positive where its positive end is on top.", "in_order": [{"state": "the surface before the step", "is": "a minimum", "bonded_neighbours_Å": {"Al2": "N6 1.76, N22 1.84, N23 1.84", "N6": "Al2 1.76, Al26 1.83, Al27 1.83"}, "bader_charges_e": {"Al2": 2.43, "N6": -2.42}, "gap_eV": {"r²SCAN+rVV10": 3.45, "HSE06-D3(BJ)": 4.18}, "band_edges_from_the_vacuum_eV": {"r²SCAN+rVV10": {"highest_filled": -5.82, "lowest_empty": -2.37}, "HSE06-D3(BJ)": {"highest_filled": -6.3, "lowest_empty": -2.12}}, "dipole_e_Å": 0.98}, {"state": "the arriving gas", "is": "a molecule of H₂O", "lengths_Å": {"O113–H114": 0.96}, "stiff_vibrations_per_cm": [1642, 3812, 3915], "bonded_neighbours_Å": {"O113": "H114 0.96, H115 0.96", "H114": "O113 0.96"}, "bader_charges_e": {"O113": -1.14, "H114": 0.57}, "homo_lumo_gap_eV": {"r²SCAN+rVV10": 7.22, "HSE06-D3(BJ)": 7.97}}, {"state": "the surface after the step", "is": "a minimum", "energy_eV": -3.19, "lengths_Å": {"O113–Al2": 1.72, "H114–N6": 1.02, "O113–H114": 2.61}, "stiff_vibrations_per_cm": [3432, 3855], "bonded_neighbours_Å": {"Al2": "O113 1.72, N22 1.89, N23 1.89, N6 1.91", "N6": "H114 1.02, Al26 1.88, Al27 1.88, Al2 1.91", "O113": "H115 0.96, Al2 1.72", "H114": "N6 1.02"}, "bader_charges_e": {"Al2": 2.53, "N6": -2.04, "O113": -1.45, "H114": 0.37, "sum over the atoms from the gas": -0.5}, "gap_eV": {"r²SCAN+rVV10": 3.47, "HSE06-D3(BJ)": 4.2}, "band_edges_from_the_vacuum_eV": {"r²SCAN+rVV10": {"highest_filled": -6.04, "lowest_empty": -2.57}, "HSE06-D3(BJ)": {"highest_filled": -6.53, "lowest_empty": -2.33}}, "dipole_e_Å": 0.82}]}, "structures": {"about": "Positions in Å of the reacting groups and the atoms that hold them, with the vacuum along +z. The slab is periodic in its plane, so two bonded atoms may be printed a cell apart. The minima and saddles are r²SCAN+rVV10's.", "the surface before the step": "Al2 4.66 2.59 13.53; N6 4.66 4.34 13.73; N22 3.10 1.85 12.88; N23 6.21 1.85 12.88; Al26 3.10 4.92 12.96; Al27 6.21 4.92 12.96", "the surface after the step": "Al2 4.66 2.42 13.82; N6 4.66 4.33 13.73; N22 3.12 1.87 12.87; N23 6.20 1.87 12.87; Al26 3.07 4.92 12.91; Al27 6.24 4.92 12.91; O113 4.66 2.08 15.50; H114 4.66 4.57 14.73; H115 4.65 1.15 15.75"}, "notes_on_the_results": {"doubts": ["One of the potential's lowest adsorbed complexes reacted as DFT relaxed it, by this step or another, so there may be a way with no barrier, or a deeper well before the saddle."]}, "run_times": ["relaxations with the learned potential PET-MAD and D3(BJ) (112 atoms): 51 s on 8 vCPUs (AMD EPYC).", "search for the step's paths with the learned potential PET-MAD and D3(BJ), 2 runs (115 atoms): 2,612 to 4,533 s each on 16 vCPUs (AMD EPYC).", "r²SCAN+rVV10 relaxation in our DFT code, with the learned potential PET-MAD choosing the steps, 3 runs (112 to 115 atoms): 62 to 238 s each on 16 vCPUs (AMD EPYC).", "r²SCAN+rVV10 single point in our DFT code, with a search for lower electronic states, 3 runs (112 to 115 atoms): 102 to 126 s each on 16 vCPUs (AMD EPYC, Intel Xeon).", "r²SCAN+rVV10 relaxation of a molecule in our DFT code, with the learned potential PET-MAD choosing the steps (3 atoms): 17 s on 8 vCPUs (AMD EPYC).", "r²SCAN+rVV10 single point of a molecule in our DFT code, with a search for lower electronic states (3 atoms): 13 s on 8 vCPUs (AMD EPYC).", "r²SCAN+rVV10 search for saddles and their ends in our DFT code, with the learned potential PET-MAD choosing the steps, 2 runs (115 atoms): 1,340 to 1,715 s each on 16 vCPUs (AMD EPYC).", "search for the lowest product with the learned potential PET-MAD and D3(BJ) (115 atoms): 569 s on 16 vCPUs (AMD EPYC).", "rev-vdW-DF2 single point of a molecule in our DFT code, with a search for lower electronic states (3 atoms): 9 s on 8 vCPUs (AMD EPYC).", "RPBE single point of a molecule in our DFT code, with a search for lower electronic states (3 atoms): 5 s on 8 vCPUs (AMD EPYC).", "HSE06-D3(BJ) single point of a molecule in our DFT code, with a search for lower electronic states (3 atoms): 10 s on 8 vCPUs (AMD EPYC).", "ωB97M-V single point of a molecule in our DFT code, with a search for lower electronic states (3 atoms): 30 s on 8 vCPUs (AMD EPYC).", "rev-vdW-DF2 single point in our DFT code, with a search for lower electronic states, 2 runs (112 to 115 atoms): 63 to 74 s each on 16 vCPUs (AMD EPYC).", "RPBE single point in our DFT code, with a search for lower electronic states, 2 runs (112 to 115 atoms): 61 to 62 s each on 16 vCPUs (AMD EPYC).", "HSE06-D3(BJ) single point in our DFT code, with a search for lower electronic states, 2 runs (112 to 115 atoms): 22 to 23 s each on one H200.", "ωB97M-V single point in our DFT code, with a search for lower electronic states, 2 runs (112 to 115 atoms): 43 to 45 s each on one H200.", "r²SCAN+rVV10 force constants by finite differences in our DFT code, 2 runs (112 to 115 atoms): 402 to 606 s each on 16 vCPUs (AMD EPYC).", "r²SCAN+rVV10 force constants by finite differences in our DFT code (3 atoms): 33 s on 8 vCPUs (AMD EPYC)."]}